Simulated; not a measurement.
{"formula": "LiI", "space_group": "Fm-3m", "property": "the elastic constants, and the bulk, shear and Young's moduli", "method": {"name": "small strains, starting from the crystal as relaxed in vdW-DF-cx", "program": "VASP 6.6.1", "run_in": "vdW-DF-cx", "as_run": ["VASP strained the relaxed crystal, in vdW-DF-cx."], "in_general": "The cell is strained slightly along each independent direction, its atoms are relaxed, and the elastic constants are read from the stresses, in the ground state's own method and magnetic order. The moduli are Hill's means for a dense polycrystal at 0 K. They say how a perfect crystal gives at first, and nothing of when it yields or breaks. Our DFT code, VASP or ABINIT gives the forces and stresses, and our own scripts fit the constants to them. Outside our DFT code they also relax the atoms, and they correct VASP's stress for its cutoff."}, "notes": ["VASP strained the relaxed crystal, in vdW-DF-cx."], "structure": {"cell": {"a": 5.942}, "sites": [["Li", "4a", 0, 0, 0], ["I", "4b", 0.5, 0.5, 0.5]], "relaxed_in": "vdW-DF-cx", "starting_structure": "a measured one from the Crystallography Open Database"}, "values": {"bulk_modulus_in_GPa": 23, "shear_modulus_in_GPa": 15, "Young's_modulus_in_GPa": 38}, "notes_on_the_results": {"notes": ["Elastic constants in GPa (atoms relaxed under strains of about 1%): C₁₁ = 43.5, C₁₂ = 12.1, C₄₄ = 15.2.", "A polycrystal, by Hill's mean: bulk modulus 22.6 GPa, shear modulus 15.4 GPa, Young's modulus 37.7 GPa, Poisson's ratio 0.22."]}, "run_times": {"this_calculation": ["The learned potential PET-OMat, finite-difference Hessian to precondition DFT's relaxation, 2 runs (2 atoms): 1 s each on 4 vCPUs (AMD EPYC).", "VASP, vdW-DF-cx relaxation in a fixed cell for the elastic constants, 2 runs (2 atoms, 7×7×7 k-mesh, 1 step): 9 to 20 s each on 16 vCPUs.", "Together these used 7.9 vCPU-minutes."]}}